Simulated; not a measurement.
{"formula": "Y4AsSe3", "space_group": "Pm-3m", "property": "relaxed structure and formation energy", "method": {"name": "r²SCAN", "program": "dft", "known_error": "On compounds other than oxides and halides in our tests, it missed measured formation enthalpies by 0.06 eV per atom and volumes by 1.6% on average. Its competing phases and elements may have used any of our builds. Put on one zero, their energies agreed within 0.13 meV per atom in nine of ten, but about one magnetic run in fifty ended in another state."}, "notes": ["A learned potential took the relaxation's first steps, and DFT finished it. No distortion of lower symmetry was looked for, except any that an order of spins or orbitals brings, so the crystal may be unstable against one.", "The hull is built from a list of measured and predicted phases of these elements, in the same method. Most of those were relaxed by a learned potential and then loosely by DFT, which in a few left the potential's cell as it was.", "In our tests the cohesive energies of 22 transition metals missed by 0.4 eV per atom on average, and a compound carries its elements' errors in proportion.", "The states at the Fermi level are averaged over about 0.1 eV.", "A label such as Y1 counts that element's sites, in the structure's order.", "The formation energy is relative to hcp Y (ferromagnetic in r²SCAN, unlike the real metal; the moments lower that metal by about 40 meV per Y atom), black As (not its usual form) and trigonal Se."], "values": {"formation_energy_eV_per_atom": -2.001, "energy_above_hull_meV_per_atom": 4, "cohesive_energy_eV_per_atom": 5.37, "band_gap_eV": 0.0, "states_at_fermi_level_per_eV_per_atom": 0.42, "unenhanced_sommerfeld_coefficient_mJ_per_K2_per_mol_of_atoms": 0.98, "density_g_per_cm3": 5.76, "volume_Å3_per_atom": 24.04, "magnetic_order": "none", "dimensions_of_bonding": 3, "is_polar": false, "nearest_neighbours_Å": {"Y–As": 2.89, "Y–Se": 2.89}, "neighbours": {"Y1": "6 Se at 2.89 Å [YSe₆ octahedron]", "Y2": "2 As at 2.89 Å and 4 Se at 2.89 Å [YAs₂Se₄ octahedron]", "As": "6 Y at 2.89 Å", "Se": "6 Y at 2.89 Å"}, "lowest_mixture_of_other_formulas": [{"formula": "Y3AsSe2", "space_group": "Immm", "share_of_atoms": 0.5, "formation_energy_eV_per_atom": -2.0, "structure_is_from": "Alexandria"}, {"formula": "Y6AsSe5", "space_group": "C2/m", "share_of_atoms": 0.5, "formation_energy_eV_per_atom": -2.009, "structure_is_from": "Alexandria"}], "energy_above_that_mixture_meV_per_atom": 4}, "structure": {"cell": {"a": 5.772}, "sites": [["Y", "1a", 0, 0, 0], ["Y", "3c", 0, 0.5, 0.5], ["As", "1b", 0.5, 0.5, 0.5], ["Se", "3d", 0.5, 0, 0]], "relaxed_in": "r²SCAN", "before_relaxation": {"source": "a calculated one from the Alexandria database", "space_group": "Pm-3m", "cell": {"a": 5.787}, "sites": [["Y", "1a", 0, 0, 0], ["Y", "3c", 0, 0.5, 0.5], ["As", "1b", 0.5, 0.5, 0.5], ["Se", "3d", 0.5, 0, 0]]}}, "notes_on_the_results": {"notes": ["Through its 6 Se, Y1 shares edges with 12 Y, and corners with 6 Y (Y–Se–Y 180°). Through its 2 As and 4 Se, Y2 shares edges with 12 Y, and corners with 6 Y (Y–Se/As–Y 180°).", "Another structure of this formula, one from Alexandria in space group Cmmm, lies 4 meV per atom below the crystal, which counts as a tie, and has nearly the same volume.", "No lower state came from starting with parallel spins."]}, "run_times": {"relaxation_and_ground_state": ["The learned potential PET-MAD, first guess at the structure, which DFT may not use (8 atoms): 14 s on 4 vCPUs (AMD EPYC).", "r²SCAN single point, 5 runs (8 atoms): from 4 s (256 k-points, light settings) to 10 s (256 k-points, spin-polarised, light settings) on 4 vCPUs (Intel Xeon), summing to 34 s.", "r²SCAN relaxation (8 atoms, 256 k-points, 2 steps): 8 s on 4 vCPUs (Intel Xeon).", "r²SCAN single point with band energies (8 atoms, 256 k-points, bands at 55 k-points): 13 s on 4 vCPUs (Intel Xeon).", "Together these used 4.6 vCPU-minutes."]}}